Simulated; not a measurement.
{"formula": "SbSiTe3", "space_group": "R-3", "property": "dielectric response", "method": {"name": "r²SCAN perturbation theory for the field, and r²SCAN+rVV10 finite displacements for the vibrations, at 0 K", "program": "dft", "known_error": "In our tests against measurements, in r²SCAN, electronic permittivities of main-group and closed-shell compounds were typically 4% too high (65 crystals), and static ones from 20 to 40 were 16% off (20, mostly measured at room temperature)."}, "notes": ["In our tests on crystals that have gaps under 1.5 eV and no Pb or Bi, the electronic permittivity was up to 40% off.", "The indices and the reflectance, at normal incidence, hold well below the gap and above the vibrations, and the polarisability is by Clausius and Mossotti's relation. A single permittivity is a mean over directions, and the single index and the reflectance follow from the mean electronic permittivity. The principal indices are listed lowest first, and the birefringence is their spread.", "Tensors have x along a and y in the plane of a and b, and a Born tensor is that of the atom at its site's listed position, with a row for each direction of the field.", "The listed frequencies are harmonic, at Γ and transverse, with each degenerate set given once. Stability away from Γ wasn't calculated.", "The values leave out spin–orbit coupling.", "The remaining notes are on the crystal's structure and ground state.", "Without spin–orbit coupling, a narrow gap in r²SCAN+rVV10 of a compound of Sb, Te, Hg or Tl can be too wide as well as too narrow.", "With spin–orbit coupling a gap in r²SCAN+rVV10 is usually too narrow, so it needn't be nearer the real one than the gap without."], "values": {"static_permittivity": 33.3, "electronic_permittivity": 15.7, "ionic_permittivity": 17.7, "refractive_index": 3.96, "principal_refractive_indices": [3.21, 4.285, 4.285], "birefringence": 1.075, "reflectance_below_the_gap": 0.356, "electronic_polarisability_Å3_per_formula_unit": 32.1, "static_permittivity_tensor": [[44.4, 0, 0], [0, 44.4, 0], [0, 0, 11.3]], "electronic_permittivity_tensor": [[18.4, 0, 0], [0, 18.4, 0], [0, 0, 10.3]], "born_charges_e": [{"site": "Sb", "mean": 5.24, "tensor": [[6.79, 0.1, 0], [-0.1, 6.79, 0], [0, 0, 2.14]]}, {"site": "Si", "mean": 1.88, "tensor": [[3.05, -0.09, 0], [0.09, 3.05, 0], [0, 0, -0.45]]}, {"site": "Te", "mean": -2.37, "tensor": [[-3.27, 0.05, -0.61], [0.06, -3.29, 1.15], [-0.3, 0.5, -0.56]]}], "infrared_active_frequencies_cm-1": [74, 83, 86, 89, 105, 153, 237, 342], "permittivity_that_each_adds": [3.48, 0.09, 11.3, 0.0, 1.97, 0.23, 0.0, 0.64], "other_optical_frequencies_cm-1": [40, 69, 70, 83, 103, 109, 114, 139, 339, 499], "highest_polar_longitudinal_frequency_cm-1": 352}, "structure": {"cell": {"a": 7.204, "c": 21.635}, "sites": [["Sb", "6c", 0, 0, 0.1665], ["Si", "6c", 0, 0, 0.4468], ["Te", "18f", -0.0002, 0.3321, 0.5904]], "relaxed_in": "r²SCAN+rVV10", "starting_structure": "a calculated one from the Open Quantum Materials Database"}, "ground_state": {"method": "r²SCAN+rVV10", "program": "dft", "energy_above_hull_meV_per_atom": 0, "magnetic_order": "none"}, "notes_on_the_results": {"notes": ["Of the 17.7 that the ions add to the mean permittivity, 11.3 comes from the vibration at 86 cm⁻¹ (kinetic energy 62% Sb and 36% Te), 3.48 from that at 74 cm⁻¹ (95% Te) and 1.97 from that at 105 cm⁻¹ (85% Te and 14% Sb). The polar vibrations' mean frequency, weighted by what each adds and taken over inverse squares, is 86 cm⁻¹.", "The lowest optical vibration's kinetic energy is 54% Te and 46% Sb, and the highest one's 99% Si.", "The structure's symmetry forbids piezoelectricity."]}, "run_times": {"this_property": ["r²SCAN+rVV10 finite-difference Γ-point phonons with their ground state (10 atoms, 5×5×5 k-mesh): 5.0 min on 16 vCPUs (Intel Xeon).", "r²SCAN DFPT permittivity and Born charges with their ground state (10 atoms, 5×5×5 k-mesh, 8×8×8 k-mesh for the field's response in a reduced basis): 9.2 min on 16 vCPUs (AMD EPYC).", "Together these used 3.8 vCPU-hours."]}}